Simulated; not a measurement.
{"formula": "YCo3P2", "space_group": "Pmmn", "property": "orbital make-up of the electronic states", "method": {"name": "r²SCAN, with Löwdin's projections of the states", "program": "our DFT code", "known_error": "In our tests on 61 crystals, our DFT code and VASP agreed within 0.05 eV on a centre and 1 point on a share nine times in ten, but another choice of orbitals often changes a share by 10 to 60% of itself, and typically moves a centre by 0.1 eV, or by 0.3 for an early metal's d and 0.7 for a metal's p."}, "notes": ["Our DFT code projects the states on free atoms' orbitals, made orthogonal by Löwdin's method, and our own script averages over energy, so counts and shares are approximate.", "A shell's centre is the mean energy of the middle 80% of its filled states, over all its element's atoms, and its marks are the means around their 10% and 90% points. Its count includes its share of the bonds, so a formally empty shell has one too.", "Energies are from the Fermi level, and states are counted down to −12 eV, or −17 for Y 4d and P 3p. A shell may have gaps between its marks, so its centre is a mean and needn't be a level. Weight in a distant band can pull a mark far out, and the centre too.", "Densities of states are of both spins, and are converged to about 5%, except beside narrow peaks and in dips. Those at the Fermi level are averaged over about 0.1 eV, so beside a steep edge they take in its tail.", "The rest of the states lies in shells that aren't named, such as most elements' outer s, or in no orbital, as between the atoms. Most metals' empty p shells aren't projected on, so their neighbours' counts and shares take in part of that weight.", "The d shell of Y is wide enough to take in part of the neighbours' states, so its weight in the filled states and at the Fermi level can be too high.", "The remaining notes are on the crystal's structure and ground state.", "r²SCAN puts the magnetic metals Cr, Fe and Co too low in energy beside many of their compounds, so one that has been made can seem unstable, most of all where that element is among its competing phases.", "r²SCAN can give a metal moments that are too large, or that the real one lacks, and can choose the wrong order."], "structure": {"origin_choice": 2, "cell": {"a": 3.689, "b": 10.424, "c": 12.118}, "sites": [["Y", "2a", 0.25, 0.25, 0.0211], ["Y", "4e", 0.25, 0.0672, 0.294], ["Co", "2a", 0.25, 0.25, 0.4868], ["Co", "2b", 0.25, 0.75, 0.3454], ["Co", "2b", 0.25, 0.75, 0.7968], ["Co", "4e", 0.25, 0.1305, 0.7895], ["Co", "4e", 0.25, 0.5467, 0.0694], ["Co", "4e", 0.25, 0.5834, 0.505], ["P", "2b", 0.25, 0.75, 0.1576], ["P", "2b", 0.25, 0.75, 0.618], ["P", "4e", 0.25, 0.0965, 0.6059], ["P", "4e", 0.25, 0.56, 0.8848]], "relaxed_in": "r²SCAN", "starting_structure": "a calculated one from the Materials Project"}, "values": {"filled_shells": {"Y 4d": {"electrons_per_atom": 2.4, "centre_eV": -3.38, "lower_mark_eV": null, "upper_mark_eV": -0.6}, "Co 3d": {"electrons_per_atom": 7.9, "centre_eV": -2.16, "lower_mark_eV": -4.7, "upper_mark_eV": -0.8}, "P 3p": {"electrons_per_atom": 3.7, "centre_eV": -5.11, "lower_mark_eV": -6.9, "upper_mark_eV": -2.5}}, "states_at_the_fermi_level_per_eV_per_atom": 0.45, "mean_states_per_eV_per_atom_in_ranges_from_the_fermi_level": {"−1.5 to 0 eV": 1.03, "−0.3 to 0 eV": 0.43, "0 to 0.3 eV": 0.56, "0 to 1.5 eV": 0.54}, "shares_at_the_fermi_level_percent": {"Co 3d": 62, "Y 4d": 17, "P 3p": 14, "the rest": 7}, "states_at_the_fermi_level_per_eV_per_atom_of_its_element": {"Y 4d": 0.47, "Co 3d": 0.56, "P 3p": 0.18}}, "ground_state": {"method": "r²SCAN", "program": "our DFT code", "energy_above_hull_meV_per_atom": 8, "magnetic_order": "ferrimagnetic"}, "notes_on_the_results": {"notes": ["Part of Y 4d lies far down, among the s bands, which pull its lower mark down to −9.7 eV, so that isn't given as a value.", "Within 1.5 eV of the Fermi level the density of states, per eV and atom and averaged over about 0.1 eV, is highest (1.96) at the lower end of that range. Within 1.5 eV of the Fermi level it is lowest (0.41) at +1.25 eV."]}, "run_times": {"this_property": ["Our DFT code, r²SCAN single point with density of states (36 atoms, 120 k-points, 756-point k-mesh for the density of states, spin-polarised): 6.6 min on 16 vCPUs (AMD EPYC)."]}}